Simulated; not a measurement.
{"formula": "SnO2", "space_group": "P4_2/mnm", "property": "the gap and the moments in HISS, a hybrid with two range separations", "method": {"name": "a middle-range hybrid, starting from the crystal as relaxed in r²SCAN", "program": "dft", "run_in": "HISS", "in_general": "HISS has exact exchange only at middle range (Lucero et al., 2012). Spin–orbit coupling and zero-point motion are left out. Allowing for those, in our tests it usually beat HSE06 in main-group semiconductors above 1.5 eV (tetrahedral ones mostly within 0.3), copper and silver halides, and wide-gap ionic crystals, though there it stays too narrow. Narrower gaps were too wide, and transition-metal oxides' by up to 3 eV. The DFT code gives the levels and the moments, and our own scripts find the band edges among them.", "caveats": ["The authors of HISS fitted its three parameters partly to the band gaps of a small set of solids, and this crystal may have been among them."]}, "notes": ["The DFT code calculated the crystal as relaxed in r²SCAN, with no atom moved, in HISS, which has exact exchange only at middle range, on PBE: at most 36%, where two electrons are 0.8 Å apart, and none where they meet or are far apart."], "values": {"band_gap_by_HISS_in_eV": 4.02, "excess_of_the_least_direct_gap_over_the_band_gap_by_HISS_in_eV": 0}, "structure": {"cell": {"a": 4.76, "c": 3.201}, "sites": [["Sn", "2a", 0, 0, 0], ["O", "4f", 0.3059, 0.3059, 0]], "relaxed_in": "r²SCAN", "starting_structure": "a measured one from the Crystallography Open Database"}, "notes_on_the_results": {"notes": ["Band gap (HISS): 4.02 eV, direct, at Γ. r²SCAN's own gap is 1.77 eV, and direct."]}, "run_times": {"this_calculation": ["HISS single point (6 atoms, 175 k-points): 27 s on 16 vCPUs (Intel Xeon)."]}}